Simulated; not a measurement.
{"formula": "Ba2NiOsO6", "space_group": "Fm-3m", "property": "plasma frequency and Fermi velocity", "method": {"name": "r²SCAN+U (U = 2.4 eV on Ni)", "program": "The DFT code and BoltzTraP2 26.3.1", "known_error": "In our tests on 28 metals, its plasma frequencies missed the measured ones by 13% in the median and were mostly too high, most of all in the magnets Fe and FeSn, at 1.7 and 2.6 times the measured."}, "notes": ["BoltzTraP2 interpolated the bands from 145 irreducible k-points. The sums over the Fermi surface are at 300 K, without spin–orbit coupling. The plasma frequency is Drude's, unscreened. All electrons are taken to have one mean free path λ, which isn't calculated. Correlations that make electrons heavier are left out.", "These figures depend on the U, and this method can leave a real Mott insulator metallic.", "These are the figures of the magnetic order that is given, and can change much with that order.", "The remaining notes are on the crystal's structure and ground state.", "The magnetic orders were compared without spin–orbit coupling, which is strong on Os, and can change which is lowest.", "r²SCAN+U can choose the wrong magnetic order, or give one to a crystal that really has none."], "caution": "The crystal's structure or ground state is in some doubt; see the notes after the results.", "values": {"plasma_frequency_eV": 1.42, "rms_fermi_velocity_1e5_m_per_s": 1.23, "resistivity_times_mean_free_path_1e-16_ohm_m2": 33.7, "spin_polarisation_of_current_percent": 100}, "structure": {"cell": {"a": 8.053}, "sites": [["Ba", "8c", 0.25, 0.25, 0.25], ["Ni", "4a", 0, 0, 0], ["Os", "4b", 0.5, 0.5, 0.5], ["O", "24e", 0.2601, 0, 0]], "relaxed_in": "r²SCAN+U (U = 2.4 eV on Ni)", "starting_structure": "a calculated one from the Open Quantum Materials Database"}, "ground_state": {"method": "r²SCAN+U", "program": "dft", "energy_above_hull_meV_per_atom": 0, "magnetic_order": "ferromagnetic"}, "notes_on_the_results": {"notes": ["The mean plasma frequency is 1.42 eV for the majority spin and 0.00 eV for the minority spin, which add in squares. In these sums the two spins have 0.66 and 0.00 states per eV and atom. With one relaxation time, the current's spin polarisation is 100%, in favour of the majority spin.", "The remaining notes are on the crystal's structure and ground state.", "The Os ions lie on a symmetry axis and, by a rough count from the net moment, may have their d level partly filled. Uniform strains that split it led to no clearly lower state, but no run started from a Jahn–Teller distortion that alternates from ion to ion. So r²SCAN+U could have missed a gap that needs such a distortion, or an order of the orbitals or charges.", "The crystal comes out as a metal with its U, which suits insulators: a U favours moments, and an order of charges or orbitals that would open a gap can be missed."]}, "run_times": {"this_property": ["r²SCAN+U single point with band energies (10 atoms, 864 k-points, bands at 29 k-points, spin-polarised): 23 s on 4 vCPUs (AMD EPYC).", "r²SCAN+U single point with band energies, 4 runs (10 atoms, 864 k-points, spin-polarised): from 15 s (bands at 72 k-points) to 27 s (bands at 320 k-points) on 16 vCPUs (AMD EPYC), summing to 78 s.", "BoltzTraP2, band interpolation and Boltzmann transport, 3 runs (10 atoms, 3 bands): from 3 s (29 irreducible k-points) to 4 s (145 irreducible k-points) on 4 vCPUs (AMD EPYC), summing to 10 s.", "Together these used 23 vCPU-minutes."]}}